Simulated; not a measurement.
{"formula": "HfZr3O8", "space_group": "I-42m", "property": "core-level shift in X-ray photoemission", "of": {"line": "Hf 4f", "reference": "hafnium, in space group 194"}, "method": {"name": "r²SCAN without spin–orbit coupling, with a core electron taken out of one atom in a supercell of 96 atoms, and the valence electrons relaxed (ΔSCF). Our own script subtracts the reference crystal's result", "program": "VASP 6.6.1, with our DFT code and pydefect 0.10.1 for a charged supercell's images", "known_error": "In our tests on 16 lines of oxides with a gap, 11 shifts were 0.4 to 1.5 eV above the measured ones, by 1.1 on average, and the others, which were Ti's and those of the narrow-gap Bi₂O₂Se, were up to 0.8 below them."}, "notes": ["The hole leaves the supercell charged. The screening part includes a correction of +0.40 eV for its periodic images, with the electrons' permittivity of 4.6 to 5.2 that our DFT code gives in r²SCAN.", "Counted from the valence band's top, as the known error's measurements of such crystals are too, a shift tells as much of that top as of the atom's charge. Counted from the Fermi level, as most spectra are, the line would lie higher by up to that top's real distance from the conduction band. The top is r²SCAN's, whose error differs between kinds of state, so a small shift between two crystals with unlike tops may be the functional's.", "A positive shift is a higher binding energy than the reference's. The initial-state part is from the level's depth in the ground state, and the screening part is positive where the hole is screened less well than in the reference. Satellites, vibrations and surfaces are left out.", "The level's depth is from the crystal's own cell, and the screening part from two runs of the supercell with the same settings, with the hole and without. There the hole's atom is a species of its own, and the others may have softer PAW files.", "The reference was calculated at its measured structure.", "The remaining notes are on the crystal's structure and ground state.", "The gap in r²SCAN is typically 20 to 30% too narrow, by our tests."], "values": {"binding_energy_from_the_valence_band_top_eV": 14.12, "binding_energy_shift_eV": -0.08, "initial_state_part_eV": -1.92, "screening_part_eV": 1.84, "counted_from": "the valence band's top", "reference_counted_from": "the Fermi level"}, "structure": {"cell": {"a": 5.084, "c": 10.444}, "sites": [["Hf", "2a", 0, 0, 0], ["Zr", "2b", 0, 0, 0.5], ["Zr", "4d", 0, 0.5, 0.25], ["O", "8i", 0.2487, 0.2487, 0.098], ["O", "8i", 0.2501, 0.2501, 0.8487]], "relaxed_in": "r²SCAN", "starting_structure": "an ordered model of a disordered alloy, made by putting other elements into a structure from the Materials Project or the Crystallography Open Database and relaxing it with the learned potential PET-OMat"}, "ground_state": {"method": "r²SCAN", "program": "our DFT code", "energy_above_hull_meV_per_atom": 32, "magnetic_order": "none"}, "run_times": {"this_property": ["Our DFT code, r²SCAN DFPT permittivity and Born charges with their ground state (12 atoms, 75 k-points, further k-points of its own for the field's response): 16 s on 4 vCPUs (AMD EPYC).", "pydefect, image-charge correction: 2 s on 4 vCPUs (AMD EPYC).", "Its runs, timed or not, include those on its reference."]}}